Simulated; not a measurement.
{"formula": "In2GaBi", "space_group": "P4/mmm", "property": "optical response and colour of a metal", "method": {"name": "r²SCAN+rVV10", "program": "dft", "known_error": "In our tests on 21 metals, its reflectance near 633 nm missed the measured one by 4 percentage points in the median, but by 19 to 28 in copper, TiN and AuAl₂, and in an earlier test by 38 in VN."}, "notes": ["The spectrum is that of independent particles, without local fields or spin–orbit coupling. The free electrons' damping isn't calculated, but taken as 0.1 eV. The transitions between bands are smeared by 0.1 eV, and their lifetimes, which would smooth peaks and dips, are left out.", "A reflectance is a flat surface's at normal incidence, and the colour is that of its mirror reflection in daylight. They and ε are means over polarisations. The film is free-standing and has that mean ε, and the sunlight is AM1.5G. The sphere is far smaller than the wavelength, and a value for a range is a mean over photon energy.", "The lowest plasmon is taken as the first energy at which ε₁ rises through zero with an ε₂ under 2, or under 5 if that zero is sharp. The strongest peak of energy loss can lie far higher. Over 8 eV ε₁ often grazes zero, so the plasmon can be many eV wide, and another zero could have counted. Its energy hasn't been tested against measurement."], "values": {"unscreened_plasma_energy_of_free_electrons_eV": 8.64, "least_unscreened_plasma_energy_over_polarisations_eV": 7.87, "polarisation_of_plasmon_and_onset": "across c", "lowest_plasmon_eV": 11.94, "interband_onset_eV": null, "reflectance_percent": {"450 nm": 80, "550 nm": 82, "633 nm": 83, "650 nm": 84}, "permittivity_at_633_nm": {"ε1": -33, "ε2": 23}, "interband_ε2": {"0.5 eV": 123, "0.75 eV": 85, "1 eV": 51, "1.25 eV": 52, "1.5 eV": 39, "2 eV": 22, "3 eV": 11, "5 eV": 2.0}, "plasmonic_quality_−ε1/ε2_at_633_nm": 1.4, "colour_CIELAB": {"L*": 92, "a*": 0, "b*": 1, "C*": 1}, "sunlight_absorbed_by_an_opaque_piece_percent": 16, "daylight_through_a_10_nm_film_percent": 13, "width_of_hyperbolic_range_eV": 0.0, "absorption_of_a_small_sphere_in_water_um2_per_um3": {"400 to 700 nm": 6.4, "700 to 1350 nm": 1.4}, "mean_interband_ε2_from_800_to_2500_nm": 66}, "structure": {"cell": {"a": 4.509, "c": 5.063}, "sites": [["In", "2e", 0, 0.5, 0.5], ["Ga", "1a", 0, 0, 0], ["Bi", "1c", 0.5, 0.5, 0]], "relaxed_in": "r²SCAN+rVV10", "starting_structure": "a calculated one from the Alexandria database"}, "ground_state": {"method": "r²SCAN+rVV10", "program": "dft", "energy_above_hull_meV_per_atom": 132, "magnetic_order": "none"}, "notes_on_the_results": {"notes": ["The free electrons' plasma energy is 8.64 eV (9.0 across c and 7.9 along c). The plasmon is given for light polarised across c, where the crystal conducts best. With the transitions between bands, the lowest plasmon lies at 11.94 eV, where that polarisation's ε₁ rises through zero and ε₂, with the free electrons' part, is 0.30.", "For light polarised across c, the ε₂ of the transitions between bands is already over 1 at 0.3 eV, the lowest energy that is looked at, so no onset is given. A clear window, in which it stays under 1 just above the plasmon, is looked for only where the plasmon lies under 5 eV.", "The absorption of a small sphere of it in water has no strong, clear peak between 0.5 and 5 eV, but rises to 56 μm² per μm³ by 5 eV. The sphere's plasmon needs ε₁ near −3.5 and a small ε₂."]}, "run_times": {"this_property": ["r²SCAN+rVV10 single point with independent-particle optics (4 atoms, 588 k-points, 294-point k-mesh for the optics, 58 bands, k·p interpolation between the k-points): 39 s on 4 vCPUs (AMD EPYC)."]}}